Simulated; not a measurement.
{"formula": "ZrNi", "space_group": "Cmcm", "property": "sound speeds, the Debye temperature, and rough estimates of the thermal conductivity", "method": {"name": "Christoffel's equation for sound, starting from the crystal as relaxed in r²SCAN", "program": "dft", "run_in": "r²SCAN", "by_quantity": ["Debye temperature, longitudinal speed of sound, transverse speed of sound: r²SCAN, from the elastic constants"], "in_general": "The elastic constants, from strained cells in the ground state's own method, give the speeds and the Debye temperature. Cahill's model gives the conductivity of a glass, and Slack's formula a rough one for the crystal, with no scattering calculated and the anharmonicity guessed from Poisson's ratio. In our test on 51 measured crystals, with r²SCAN's elastic constants, Slack's was typically off by a factor of 2.6, either way. The ground state's own program gives the stresses. Our own scripts fit the elastic constants to them, and apply the published formulas."}, "structure": {"cell": {"a": 3.266, "b": 10.022, "c": 4.044}, "sites": [["Zr", "4c", 0, 0.1381, 0.25], ["Ni", "4c", 0, 0.4169, 0.25]], "relaxed_in": "r²SCAN", "starting_structure": "a measured one from the Crystallography Open Database"}, "values": {"longitudinal_sound_speed_of_a_polycrystal_in_km/s": 5.14, "shear_sound_speed_of_a_polycrystal_in_km/s": 2.27, "Debye_mean_of_the_sound_speeds_in_km/s": 2.51, "highest_sound_speed_in_any_direction_in_km/s": 5.86, "lowest_sound_speed_in_any_direction_in_km/s": 1.06, "acoustic_impedance_of_a_polycrystal_in_MRayl": 38.7, "Debye_temperature_from_the_elastic_constants_in_K": 293, "least_lattice_thermal_conductivity_at_300_K_by_Cahill's_model_in_W/(m_K)": 0.75, "lattice_thermal_conductivity_at_300_K_by_Slack's_formula_in_W/(m_K)": null}, "notes_on_the_results": {"notes": ["Sound, from the elastic constants by the DFT code's r²SCAN: in a polycrystal 5.14 km/s lengthwise and 2.27 in shear, from a bulk modulus of 147 GPa, a shear modulus of 38.9 GPa and a density of 7.52 g/cm³. Its acoustic impedance is 38.7 MRayl.", "The three waves' speeds in km/s are 5.12, 3.05 and 1.06 along a; 5.28, 3.48 and 1.06 along b; 5.32, 3.48 and 3.05 along c. Over all directions they range from 1.06 to 5.86.", "Debye temperature: 293 K, from a mean speed of 2.51 km/s, which is over the single crystal's directions and weights the slowest waves most.", "Cahill's model gives 0.75 W/(m K) at 300 K for the conductivity that its lattice would have as a glass, which is roughly the least that it could have.", "In r²SCAN it is a metal, whose electrons carry and scatter heat, so Slack's estimate is left out."]}, "run_times": {"this_calculation": ["r²SCAN relaxation in a fixed cell for the elastic constants, 6 runs (4 atoms, 9,522 k-points): from 1.9 min to 5.8 min (both of those: 5 steps) on 16 vCPUs, summing to 19 min."]}}